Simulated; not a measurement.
{"formula": "KAgZnCl4", "space_group": "P2_1/m", "property": "electric field gradients and quadrupole couplings", "method": {"name": "r²SCAN+rVV10", "program": "dft", "known_error": "In our tests on 74 crystals, 83 quadrupole couplings of various elements lay typically 10% from the measured ones, and within 25% four times in five, though small ones can be far off."}, "notes": ["The gradients are for atoms at rest. Vzz is the tensor's principal value of largest size. A coupling is the size of eQVzz/h, for the isotope's tabulated quadrupole moment Q (Stone, IAEA, INDC(NDS)-0833, 2021). A site's number counts its element's sites in the structure's order.", "The remaining notes are on the crystal's structure and ground state.", "r²SCAN+rVV10 puts Cu's and Ag's filled d levels too high, so such a compound's gap is typically 1 to 2 eV too narrow, and can close."], "caution": "Some of these results are doubtful; see the notes after them.", "structure": {"cell": {"a": 6.381, "b": 6.854, "c": 8.248, "beta": 106.2}, "sites": [["K", "2e", 0.2402, 0.25, 0.0574], ["Ag", "2e", 0.2131, 0.25, 0.5516], ["Zn", "2e", 0.7746, 0.25, 0.6745], ["Cl", "2e", 0.5375, 0.25, 0.418], ["Cl", "2e", 0.6034, 0.25, 0.8784], ["Cl", "4f", 0.0182, -0.002, 0.7234]], "relaxed_in": "r²SCAN+rVV10", "starting_structure": "a calculated one from the Alexandria database"}, "values": {"sites": {"K": {"Vzz_1e21_V_per_m2": -1.1, "asymmetry": 0.12, "isotope": "39K", "quadrupole_coupling_size_MHz": 1.61, "highest_NQR_line_MHz": 0.805}, "Ag": {"Vzz_1e21_V_per_m2": -5.54, "asymmetry": 0.3}, "Zn": {"Vzz_1e21_V_per_m2": 1.91, "asymmetry": 0.53, "isotope": "67Zn", "quadrupole_coupling_size_MHz": 5.62, "highest_NQR_line_MHz": 1.61}, "Cl1": {"Vzz_1e21_V_per_m2": 9.11, "asymmetry": 0.99, "isotope": "35Cl", "quadrupole_coupling_size_MHz": 18.0, "highest_NQR_line_MHz": 10.4}, "Cl2": {"Vzz_1e21_V_per_m2": 9.7, "asymmetry": 0.11, "Vzz_axis": "towards a neighbouring Zn", "isotope": "35Cl", "quadrupole_coupling_size_MHz": 19.2, "highest_NQR_line_MHz": 9.6}, "Cl3": {"Vzz_1e21_V_per_m2": 5.87, "asymmetry": 0.42, "Vzz_axis": "towards a neighbouring Zn", "isotope": "35Cl", "quadrupole_coupling_size_MHz": 11.6, "highest_NQR_line_MHz": 5.97}}}, "ground_state": {"method": "r²SCAN+rVV10", "program": "dft", "energy_above_hull_meV_per_atom": 21, "magnetic_order": "none"}, "notes_on_the_results": {"notes": ["By Löwdin's projections, Cl1's p orbital along the axis of Vzz holds 1.81 electrons, and the two across it 1.93 each on average; Cl2's p orbital along the axis of Vzz holds 1.82 electrons, and the two across it 1.95 each on average; Cl3's p orbital along the axis of Vzz holds 1.83 electrons, and the two across it 1.91 each on average. These counts move charge from anions to cations, so they compare only between sites with like neighbours, and to about 0.03 electron. In our tests an imbalance of under 0.2 electron followed the gradient poorly.", "Where the asymmetry is near 1, Vzz's sign and axis say little."]}, "run_times": {"this_property": ["r²SCAN+rVV10 single point with electric field gradients (14 atoms, 120 k-points): 7 s on 16 vCPUs (AMD EPYC).", "r²SCAN+rVV10 single point (14 atoms, 120 k-points): 23 s on 16 vCPUs (Intel Xeon).", "Together these used 8.0 vCPU-minutes."]}}